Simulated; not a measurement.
{"formula": "Sr3SiO", "space_group": "Pnma", "property": "core-level shift in X-ray photoemission", "of": {"line": "Si 2p", "reference": "silicon, in space group 227"}, "method": {"name": "r²SCAN without spin–orbit coupling, with a core electron taken out of one atom in a supercell of 40 atoms, and the valence electrons relaxed (ΔSCF). Our own script subtracts the reference crystal's result", "program": "VASP 6.6.1, with our DFT code and pydefect 0.10.1 for a charged supercell's images", "known_error": "In our tests on 16 lines of oxides with a gap, 11 shifts were 0.4 to 1.5 eV above the measured ones, by 1.1 on average, and the others, which were Ti's and those of the narrow-gap Bi₂O₂Se, were up to 0.8 below them."}, "notes": ["The hole leaves the supercell charged. The screening part includes a correction of +0.18 eV for its periodic images, with the electrons' permittivity of 11.3 to 11.5 that our DFT code gives in r²SCAN.", "Counted from the valence band's top, as the known error's measurements of such crystals are too, a shift tells as much of that top as of the atom's charge. Counted from the Fermi level, as most spectra are, the line would lie higher by up to that top's real distance from the conduction band. The top is r²SCAN's, whose error differs between kinds of state, so a small shift between two crystals with unlike tops may be the functional's.", "The reference is counted from its valence band's top, so the shift is higher than it would be from its Fermi level, by up to its gap. The reference's hole is corrected for its periodic images, and that is subtracted with it.", "A positive shift is a higher binding energy than the reference's. The initial-state part is from the level's depth in the ground state, and the screening part is positive where the hole is screened less well than in the reference. Satellites, vibrations and surfaces are left out.", "The level's depth is from the crystal's own cell, and the screening part from two runs of the supercell with the same settings, with the hole and without. There the hole's atom is a species of its own, and the others may have softer PAW files.", "The reference was calculated at its measured structure."], "caution": "The crystal's structure or ground state is in some doubt; see the notes after the results.", "values": {"binding_energy_from_the_valence_band_top_eV": 97.66, "binding_energy_shift_eV": -1.13, "initial_state_part_eV": -0.87, "screening_part_eV": -0.26, "counted_from": "the valence band's top", "reference_counted_from": "the valence band's top"}, "structure": {"cell": {"a": 7.099, "b": 10.044, "c": 7.103}, "sites": [["Sr", "4c", 0.0069, 0.25, 0.0559], ["Sr", "8d", 0.2235, 0.0289, 0.7233], ["Si", "4c", 0.4811, 0.25, -0.004], ["O", "4a", 0, 0, 0]], "relaxed_in": "r²SCAN+rVV10", "starting_structure": "a measured one from the Crystallography Open Database"}, "ground_state": {"method": "r²SCAN+rVV10", "program": "our DFT code", "energy_above_hull_meV_per_atom": 0, "magnetic_order": "none"}, "notes_on_the_results": {"notes": ["The remaining notes are on the crystal's structure and ground state.", "In r²SCAN+rVV10, a gap as narrow as this crystal's is often half the real one, or less."]}, "run_times": {"this_property": ["Our DFT code, r²SCAN DFPT permittivity and Born charges with their ground state (20 atoms, 72 k-points, 1,440-point k-mesh for the field's response in a reduced basis): 15 min on 16 vCPUs (AMD EPYC).", "Our DFT code, r²SCAN DFPT permittivity and Born charges with their ground state (2 atoms, 9×9×9 k-mesh, 10×10×10 k-mesh for the field's response in a reduced basis): 9 s on 4 vCPUs (Intel Xeon).", "pydefect, image-charge correction, 2 runs: 2 s each on 4 vCPUs (AMD EPYC).", "Its runs, timed or not, include those on its reference."]}}